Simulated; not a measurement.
{"formula": "NbFeIrGa", "space_group": "F-43m", "property": "Mössbauer parameters", "of": {"nucleus": "193Ir"}, "method": {"name": "r²SCAN", "program": "dft", "known_error": "These runs use the DFT code's usual PAW data, as the ground state did."}, "notes": ["The hyperfine field rests on the calculated magnetic order, leaves out its orbital and dipolar parts, which can be as large, and isn't given as a value. It has hardly been tested at this nucleus, and may be several times off.", "Spin–orbit coupling is left out, which can move the gradients at and beside Ir. In our tests it moved some heavy elements' by next to nothing, and Bi's in Bi₂Se₃ by over half.", "The gradients are those of the magnetic state, whose order, uneven filling of the orbitals or slight distortion can give a site a gradient or an asymmetry that the structure's symmetry forbids.", "The remaining notes are on the crystal's structure and ground state.", "r²SCAN puts the magnetic metals Cr, Fe and Co too low in energy beside many of their compounds, so one that has been made can seem unstable, most of all where that element is among its competing phases.", "r²SCAN can give a metal moments that are too large, or that the real one lacks, and can choose the wrong order."], "caution": "The crystal's structure or ground state is in some doubt; see the notes after the results.", "values": {"sites": {"Ir": {"isomer_shift_mm_per_s": 0.75, "quadrupole_splitting_mm_per_s": -0.24, "Vzz_1e21_V_per_m2": -1.53, "asymmetry": 0, "Vzz_axis": "along ⟨100⟩", "contact_hyperfine_field_T": null}}}, "structure": {"cell": {"a": 6.139}, "sites": [["Nb", "4a", 0, 0, 0], ["Fe", "4c", 0.25, 0.25, 0.25], ["Ir", "4d", 0.75, 0.75, 0.75], ["Ga", "4b", 0.5, 0.5, 0.5]], "relaxed_in": "r²SCAN", "starting_structure": "a calculated one from the Open Quantum Materials Database"}, "ground_state": {"method": "r²SCAN", "program": "dft", "energy_above_hull_meV_per_atom": 72, "magnetic_order": "antiferromagnetic"}, "notes_on_the_results": {"notes": ["The parameters are for atoms at rest. Velocities are for the γ ray of 73 keV. The splitting has the sign of eQVzz, for the ground level's tabulated quadrupole moment Q of +751 mb (Stone, IAEA, INDC(NDS)-0833, 2021).", "At Ir the calculation gives a contact hyperfine field of size 12.3 T.", "By Löwdin's projections in the DFT code, Ir's d orbitals hold 7.98 electrons, and dxy + dx²−y² − (dxz + dyz)/2 − dz² is −0.02, with z along the axis of Vzz. These counts move charge from anions to cations, so they compare only between sites with like neighbours, and to about 0.03 electron. A positive imbalance makes Vzz more positive, but uneven p orbitals, which aren't counted, often outweigh it.", "The isomer shift is against Ir metal, from the density at the nucleus by a straight line that is fitted to the measured shifts of 7 sites. So few sites make the known error itself unsure, and five of them are complex ions, which we calculated in salts of our own choice.", "The structure's symmetry would allow no gradient at Ir, but the magnetic order, or a distortion too slight to be shown, breaks that symmetry.", "The remaining notes are on the crystal's structure and ground state.", "In its magnetic order, a distortion strains the crystal by up to 1.9%, which is averaged out in the structure that is given."]}, "run_times": {"this_property": ["r²SCAN single point with electric field gradients (8 atoms, 3,528 k-points, spin-polarised): 40 s on 16 vCPUs (AMD EPYC).", "r²SCAN single point with electric field gradients on a coarser k-mesh as a check (8 atoms, 1,620 k-points, spin-polarised): 5.4 min on 4 vCPUs (Intel Xeon).", "r²SCAN single point (8 atoms, 720 k-points, spin-polarised): 73 s on 4 vCPUs (AMD EPYC).", "Together these used 37 vCPU-minutes."]}}